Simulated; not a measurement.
{"formula": "CoPdSb2", "space_group": "P-3m1", "property": "surface energy and work function", "of": {"face": "(0 0 0 1)", "termination": "half a plane of Pd, with Sb at 1.53 Å beneath it as cut"}, "method": {"name": "r²SCAN on a slab", "program": "dft", "known_error": "In our r²SCAN tests on four faces of Fe and Ni, work functions were 0.25 to 1.0 eV too low, and Fe's mean surface energy matched measurement; other magnets' are untested."}, "notes": ["The slab was started in the crystal's magnetic order, and no other was tried at the face.", "The surface stress is rough: in our test on one face of a metal, it went from 0.8 to 1.9 N/m with the mesh and the thickness.", "The moments are sizes, for each element's outermost atoms, however deep those lie. Each is within a sphere whose radius is about 0.4 of its atom's shortest bond, so a change in that bond at the face changes the value by that alone.", "The cut leaves half of one plane on each side, and a face that ends in a whole plane can have very different values.", "The cut breaks 21.9 Pd–Sb (2.76 Å) and 7.3 Co–Pd (2.70 Å) bonds per nm², for the two new faces together.", "The slab is bare and stoichiometric. A learned potential (PET-OMat) chose its cut and starting positions, from which r²SCAN relaxed it. A reconstruction may have been missed, and no other thickness was tried.", "The values leave out spin–orbit coupling.", "The remaining notes are on the crystal's structure and ground state.", "r²SCAN puts the magnetic metals Cr, Fe and Co too low in energy beside many of their compounds, so one that has been made can seem unstable, most of all where that element is among its competing phases."], "caution": "The crystal's structure or ground state is in some doubt; see the notes after the results.", "values": {"surface_energy_J_per_m2": 1.16, "work_function_eV": 4.13, "tensile_surface_stress_averaged_over_directions_N_per_m": 1.1, "outer_atoms_move_out_from_slab_middle_A": {"Pd": -0.19}, "moment_within_spheres_of_topmost_atoms_μB": {"Co": {"least": 0.8, "greatest": 1.2}}, "their_moment_within_spheres_in_the_crystal_μB": {"Co": 0.58}}, "structure": {"cell": {"a": 3.979, "c": 5.405}, "sites": [["Co", "1a", 0, 0, 0], ["Pd", "1b", 0, 0, 0.5], ["Sb", "2d", "1/3", "2/3", 0.217]], "relaxed_in": "r²SCAN", "starting_structure": "a calculated one, made by putting other elements into a structure from the Materials Project or the Crystallography Open Database and relaxing it with the learned potential PET-OMat", "slab": {"atoms": 16, "thickness_A": 10.8, "surface_cell": {"a": 3.99, "b": 6.88, "gamma": 90.0}}}, "ground_state": {"method": "r²SCAN", "program": "dft", "energy_above_hull_meV_per_atom": 42, "magnetic_order": "antiferromagnetic"}, "notes_on_the_results": {"notes": ["Another cut of this face gives 1.16 J/m², as the mean of its two sides.", "The remaining notes are on the crystal's structure and ground state.", "DFT often gives a metal weak moments that the real one lacks, so this one's may not be real.", "In its magnetic order, a distortion strains the crystal by up to 0.3%, which is averaged out in the structure that is given."]}, "run_times": {"this_property": ["The learned potential PET-OMat, first guess at the structure, which DFT may not use (8 atoms): 8 s on 4 vCPUs (Intel Xeon).", "The learned potential PET-OMat, screening and relaxations of candidate slabs, 3 runs (at most 96 atoms): from 24 s (1 face) to 2.0 min (12 faces) on 16 vCPUs, summing to 4.1 min.", "r²SCAN relaxation in a fixed cell, 5 runs (spin-polarised, cell with vacuum): from 53 s (16 atoms, 60 k-points, 6 steps) to 6.8 min (32 atoms, 30 k-points, 5 steps) on 16 vCPUs, summing to 15 min.", "r²SCAN single point, 8 runs (spin-polarised): from 60 s (8 atoms, 1,344 k-points) to 5.0 min (32 atoms, 63 k-points, cell with vacuum) on 16 vCPUs, summing to 18 min.", "Together these used 9.9 vCPU-hours.", "These runs were for 5 cuts of its faces together."]}}